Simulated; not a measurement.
{"formula": "SeI2", "space_group": "Fd-3m", "property": "band gap", "method": {"name": "HSE06, without phonons or spin–orbit coupling, but for the values that name the coupling", "program": "dft", "known_error": "In our tests on 27 semiconductors to which it gave under 1 eV, HSE06 missed the measured gap by 0.2 eV on average."}, "notes": ["The change that spin–orbit coupling makes to the gap is from HSE06 made self-consistent with it."], "values": {"band_gap_eV": 0.47, "gap_type": "indirect", "valence_top_at": "X", "conduction_bottom_at": "Γ", "least_direct_gap_eV": 1.68, "least_direct_gap_at": "Γ", "band_gap_with_spin_orbit_eV": 0.51, "least_direct_gap_with_spin_orbit_eV": 1.61}, "structure": {"origin_choice": 2, "cell": {"a": 12.697}, "sites": [["Se", "8a", 0.125, 0.125, 0.125], ["I", "16c", 0, 0, 0]], "relaxed_in": "r²SCAN+rVV10", "starting_structure": "a calculated one from the Open Quantum Materials Database"}, "ground_state": {"method": "r²SCAN+rVV10", "program": "dft", "energy_above_hull_meV_per_atom": 163, "band_gap_eV": 0.12, "band_gap_with_spin_orbit_eV": 0.17, "magnetic_order": "none"}, "notes_on_the_results": {"notes": ["The remaining notes are on the crystal's structure and ground state.", "Another structure of this formula, one from the Materials Project in space group P4_2/mnm, whose strongest bonds, judged by their lengths, form chains, lies 33 meV per atom below the crystal."]}, "run_times": {"this_property": ["HSE06 single point with band energies, 3 runs (6 atoms): from 5 s (2×2×2 k-mesh, bands at 1 k-point) to 28 s (3×3×3 k-mesh, bands at 3 k-points) on 16 vCPUs (Intel Xeon), summing to 46 s.", "HSE06+SOC single point with band energies (6 atoms, 2×2×2 k-mesh, bands at 1 k-point): 37 s on 16 vCPUs (Intel Xeon).", "Together these used 22 vCPU-minutes."]}}